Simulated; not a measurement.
{"formula": "Lu4Zr3O12", "space_group": "P1", "property": "quasiparticle band gap", "method": {"name": "G₀W₀ from r²SCAN with the DFT code's correction for the incomplete basis and the self-energy's off-diagonal terms, without phonons or spin–orbit coupling, but for the values that name the coupling", "program": "The DFT code, with the basis correction and the off-diagonal terms from", "known_error": "In our tests on 3 compounds of Lu, G₀W₀ from r²SCAN with the basis correction and the self-energy's diagonal alone was 0.5 eV (8%) wider than the one measured band gap, of 5.79 eV. It lay from 0 to 0.12 eV below the 2 measured optical gaps, which excitons can lower, and differed from them by 4% in the median. Spin–orbit coupling was included in 2 of those tests. This record also has the off-diagonal terms, which usually narrow the gaps of Lu's oxides. With them and with spin–orbit coupling, in one compound of Lu, G₀W₀ from r²SCAN was 0.1 eV (1%) wider than the one measured band gap, of 5.79 eV."}, "notes": ["For the gap with spin–orbit coupling, each band edge is moved as the coupling moves it in r²SCAN.", "r²SCAN puts lutetium's filled 4f level too high, so the change that the coupling makes there may be far too large.", "Excitons absorb light below this gap: by some tens of meV in a covalent semiconductor, by up to several tenths of an eV in an oxide, and by 1 to 4 eV where molecular ions or separate groups, such as NO₂⁻ or VO₄³⁻, hold them.", "Coordinates of k are in the reciprocal axes of the conventional cell."], "structure": {"cell": {"a": 6.299, "b": 6.316, "c": 6.323, "alpha": 99.11, "beta": 99.59, "gamma": 99.35}, "sites": [["Lu", "1a", 0, 0, 0], ["Lu", "1a", 0.0888, 0.5499, 0.2497], ["Lu", "1a", 0.5334, 0.2961, 0.1751], ["Lu", "1a", 0.7014, 0.8251, 0.469], ["Zr", "1a", 0.2505, 0.0791, 0.5487], ["Zr", "1a", 0.3924, 0.6916, 0.8607], ["Zr", "1a", 0.7807, 0.3843, 0.7216], ["O", "1a", 0.0733, 0.5954, 0.9026], ["O", "1a", 0.2138, 0.256, 0.2942], ["O", "1a", 0.3155, 0.7618, 0.544], ["O", "1a", 0.3358, 0.0069, 0.9359], ["O", "1a", 0.4482, 0.3698, 0.7642], ["O", "1a", 0.4697, 0.6304, 0.1752], ["O", "1a", 0.5707, 0.1211, 0.4586], ["O", "1a", 0.7136, 0.7542, 0.8036], ["O", "1a", 0.817, 0.5025, 0.442], ["O", "1a", 0.8163, 0.2733, 0.0268], ["O", "1a", 0.9744, 0.125, 0.6782], ["O", "1a", 0.9806, 0.8699, 0.2945]], "relaxed_in": "r²SCAN", "starting_structure": "a guess, made by putting other elements into another crystal's structure, and relaxing or resizing it with learned potentials"}, "values": {"band_gap_eV": 6.52, "gap_type": "indirect", "valence_top_at": "Γ", "conduction_bottom_at": "zone-boundary point k = (−0.5, 0.5, 0.5)", "least_direct_gap_eV": 6.59, "least_direct_gap_at": "zone-boundary point k = (−0.5, 0.5, 0.5)", "numerical_error_eV": 0.25, "quasiparticle_weight_at_valence_top": 0.78, "quasiparticle_weight_at_conduction_bottom": 0.82, "gap_between_the_same_states_in_r²SCAN_eV": 4.69, "gap_between_the_same_states_with_bare_exchange_eV": 16.6, "band_gap_with_spin_orbit_eV": 6.38, "gap_type_with_spin_orbit": "indirect, but nearly direct", "least_direct_gap_with_spin_orbit_eV": 6.42}, "ground_state": {"method": "r²SCAN", "program": "dft", "energy_above_hull_meV_per_atom": 0, "band_gap_eV": 4.68, "magnetic_order": "none"}, "notes_on_the_results": {"notes": ["In r²SCAN the valence-band top lies elsewhere, at a point near k = (0.1, 0.22, 0.38). G₀W₀ puts the band there 0.10 eV below its own top.", "On 32 k-points, with the screening and the empty bands cut off at 100 eV, G₀W₀'s gap is an unconverged 6.56 eV between the two states that form the edges with the basis correction, but before the bands mix. Extrapolating the mesh, from 12 and 32 points, changes that by 0.00 eV. The DFT code's own correction for the incomplete basis, taken from two further runs on that finer mesh, one without it and one with it and with the program's own choice of bands and screening cutoff, changes it by +0.31 eV. The self-energy's off-diagonal terms, which let the bands mix, are from one more run on that mesh, and change the gap by −0.34 eV. The numerical error is about ±0.25 eV, mostly from the basis. The basis's share of that error isn't measured for this crystal, but is taken as 40% of the correction, and at least 0.25 eV. That of the mixing isn't estimated, and is left out.", "Where r²SCAN mixes Lu's filled 4f levels into the valence top, the off-diagonal terms can undo part of that and raise the top, though no second code has checked by how much.", "The weights Z, the gaps between the same states and any remark on the bands' order are for the states before they mix.", "The compact f levels of Lu converge very slowly with the basis in GW, so where they form a band edge, the gap rests on the DFT code's correction for that basis, and may be off by a few tenths of an eV. Its accuracy isn't established for Lu, where the error may be larger.", "The quasiparticle equation is linearised, but for the off-diagonal terms' effect, which is the difference between its roots with and without them. The weights Z are from the runs without the basis correction.", "The DFT code gives the quasiparticle levels and their correction for the basis, and our own scripts extrapolate them in k-points and interpolate them onto a denser mesh of k-points."]}, "run_times": {"this_property": ["G₀W₀@r²SCAN quasiparticle energies with their ground state (19 atoms, 12 k-points, 650 bands, 100 eV screening cutoff): 51 s on 16 vCPUs (AMD EPYC).", "G₀W₀@r²SCAN quasiparticle energies with their ground state (19 atoms, 32 k-points, 650 bands, 100 eV screening cutoff): 2.7 min on 60 vCPUs (Intel Xeon).", "r²SCAN single point with band energies (19 atoms, 48 k-points, bands at 17 k-points): 14 s on 16 vCPUs (AMD EPYC).", "r²SCAN single point with band energies (19 atoms, 48 k-points, bands at 3 k-points): 37 s on 4 vCPUs (Intel Xeon).", "G₀W₀@r²SCAN quasiparticle energies without the basis correction, with their ground state (19 atoms, 32 k-points, 650 bands, 100 eV screening cutoff): 8.3 min on 4 vCPUs (Intel Xeon).", "G₀W₀@r²SCAN quasiparticle energies with the basis correction, with their ground state (19 atoms, 32 k-points, 500 bands, 100 eV screening cutoff): 12 min on 4 vCPUs (Intel Xeon).", "G₀W₀@r²SCAN quasiparticle energies with the basis correction and off-diagonal terms, with their ground state (19 atoms, 32 k-points, 500 bands, 100 eV screening cutoff): 28 min on 4 vCPUs (Intel Xeon).", "r²SCAN+SOC single point with band energies (19 atoms, 48 k-points, with a search for the band edges over many further k-points): 59 s on 16 vCPUs (AMD EPYC).", "Together these used 6.5 vCPU-hours."]}}